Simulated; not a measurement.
{"formula": "DyAuPb", "space_group": "F-43m", "property": "relaxed structure and formation energy", "method": {"name": "r²SCAN", "program": "our DFT code", "known_error": "On compounds of trivalent lanthanides with 4f in the core in our tests, it missed measured volumes by 1.5% and five formation enthalpies by 0.1 eV per atom on average. Its competing phases and elements may have used one too. Put on one zero, their energies agreed within 0.13 meV per atom in nine of ten, but about one magnetic run in fifty ended in another state."}, "notes": ["A learned potential took the relaxation's first steps, and DFT finished it. No distortion of lower symmetry was looked for, except any that an order of spins or orbitals brings, so the crystal may be unstable against one.", "The values with spin–orbit coupling rest on a further run, with no atom moved. All the others leave it out. The coupling's change in the states at the Fermi level is from a coarse mesh of k-points, which in our tests left it up to 0.06 per eV per atom off.", "The hull is built from a list of measured and predicted phases of these elements, in the same method. Most of those were relaxed by a learned potential and then loosely by DFT, which in a few left the potential's cell as it was.", "Dy is calculated as trivalent, with its 4f electrons held in the core, so their moment and levels are left out. Its PAW file is pslibrary's, regenerated with an added f projector that was set by agreement with VASP.", "Its values with spin–orbit coupling are our DFT code's without it, plus the changes that VASP finds in r²SCAN, since our DFT code can't add it with our PAW files that hold 4f electrons in the core."], "caution": "Some of these results are doubtful; see the notes after them.", "structure": {"cell": {"a": 6.775}, "sites": [["Dy", "4a", 0, 0, 0], ["Au", "4c", 0.25, 0.25, 0.25], ["Pb", "4b", 0.5, 0.5, 0.5]], "relaxed_in": "r²SCAN", "before_relaxation": {"source": "a measured one from the Crystallography Open Database", "space_group": "F-43m", "cell": {"a": 6.728}, "sites": [["Dy", "4a", 0, 0, 0], ["Au", "4c", 0.25, 0.25, 0.25], ["Pb", "4b", 0.5, 0.5, 0.5]]}}, "values": {"formation_energy_eV_per_atom": -0.827, "energy_above_hull_meV_per_atom": 0, "band_gap_eV": 0.0, "states_at_fermi_level_per_eV_per_atom": 0.03, "unenhanced_sommerfeld_coefficient_mJ_per_K2_per_mol_of_atoms": 0.07, "density_g_per_cm3": 12.1, "volume_Å3_per_atom": 25.92, "magnetic_order_without_4f_moments": "none", "formation_energy_with_spin_orbit_eV_per_atom": -0.825, "band_gap_with_spin_orbit_eV": 0.0, "states_at_fermi_level_with_spin_orbit_per_eV_per_atom": 0.06, "dimensions_of_bonding": 3, "is_polar": false, "nearest_neighbours_Å": {"Au–Pb": 2.93, "Dy–Au": 2.93}, "neighbours": {"Dy": "4 Au at 2.93 Å and 6 Pb at 3.39 Å", "Au": "4 Pb at 2.93 Å and 4 Dy at 2.93 Å", "Pb": "4 Au at 2.93 Å and 6 Dy at 3.39 Å"}, "lowest_mixture_of_other_formulas": [{"formula": "Dy2Au2Pb", "space_group": "P4_2/mnm", "share_of_atoms": 0.833, "formation_energy_eV_per_atom": -0.884, "structure_is_by_analogy": true}, {"formula": "Pb", "share_of_atoms": 0.167}], "energy_above_that_mixture_meV_per_atom": -91}, "measured": ["Measured at an unlisted temperature: a = 6.728 Å (Marazza et al., Journal of the Less Common Metals, 1988; COD 1510122). The relaxed volume is 2.1% larger.", "Measured: volume 25.38 Å³/atom (diffraction)."], "notes_on_the_results": {"notes": ["The states at the Fermi level are averaged over about 0.1 eV. Its bands overlap so little that this average may be what gives it most of them, so they and the Sommerfeld coefficient are only rough.", "The formation energy is relative to hcp Dy (with weak ferromagnetic 5d moments in r²SCAN; another order or stacking of that metal may lie slightly lower), fcc Au and fcc Pb.", "Learned potentials relaxed some other structures of this formula and put them higher, and DFT didn't calculate them. The nearest are in space groups P6_3mc and P6_3/mmc, and are estimated to lie about 105 and 120 meV per atom higher.", "The relaxed crystal is itself among the listed phases, one from the Materials Project, and the Materials Project or the COD lists a sample in its space group.", "Formation energies here have false steps from one lanthanide to the next. The energy above the hull mostly cancels these steps. These calculations overstate the lanthanides' contraction. In our r²SCAN tests against measured cells, insulators' volumes were typically 2% too large with Pr or Nd and 1 to 2% too small with Dy to Tm, against 0.5% too large with Y, La or Lu.", "No lower state came from starting with parallel spins.", "Any gap is under 0.05 eV, as the valence and conduction bands touch or nearly do. They are at most 0.01 eV apart.", "In VASP's r²SCAN it has no gap with spin–orbit coupling, as the valence and conduction bands overlap by at least 0.11 eV. Without it there is none, as they touch.", "Its bands, in r²SCAN, touch or overlap only slightly, and that functional can close a real gap.", "In r²SCAN the crystal came out without moments, but a metal with much Dy can have a lower state with weak 5d moments, as the element has. Its formation energy, and any height above the hull, would then be slightly too high."]}, "run_times": {"relaxation_and_ground_state": ["Our DFT code, r²SCAN single point, 4 runs (3 atoms): from 5 s (5×5×5 k-mesh, spin-polarised) to 7 s (432 k-points, spin-polarised, light settings) on 4 vCPUs (AMD EPYC), summing to 23 s.", "Our DFT code, r²SCAN relaxation, 2 runs (3 atoms): 7 s (8×8×8 k-mesh, 4 steps) and 15 s (14×14×14 k-mesh, 3 steps) on 4 vCPUs (AMD EPYC).", "Our DFT code, r²SCAN single point with band energies, 3 runs (3 atoms, 8×8×8 k-mesh): from 6 s (bands at 2 k-points) to 11 s (bands at 298 k-points) on 4 vCPUs (AMD EPYC), summing to 25 s."]}}